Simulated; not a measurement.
{"formula": "BaSrAs", "space_group": "P2_1/m", "property": "orbital make-up of the electronic states", "method": {"name": "r²SCAN+rVV10, with Löwdin's projections of the states", "program": "our DFT code", "known_error": "In our tests on 61 crystals, our DFT code and VASP agreed within 0.05 eV on a centre and 1 point on a share nine times in ten, but another choice of orbitals often changes a share by 10 to 60% of itself, and typically moves a centre by 0.1 eV, or by 0.3 for an early metal's d and 0.7 for a metal's p."}, "notes": ["Our DFT code projects the states on free atoms' orbitals, made orthogonal by Löwdin's method, and our own script averages over energy, so counts and shares are approximate.", "A shell's centre is the mean energy of the middle 80% of its filled states, over all its element's atoms, and its marks are the means around their 10% and 90% points. Its count includes its share of the bonds, so a formally empty shell has one too.", "Energies are from the Fermi level, and states are counted down to −17 eV. A shell may have gaps between its marks, so its centre is a mean and needn't be a level. Weight in a distant band can pull a mark far out, and the centre too.", "Densities of states are of both spins, and are converged to about 5%, except beside narrow peaks and in dips. Those at the Fermi level are averaged over about 0.1 eV, so beside a steep edge they take in its tail.", "The rest of the states lies in shells that aren't named, such as most elements' outer s, or in no orbital, as between the atoms. Most metals' empty p shells aren't projected on, so their neighbours' counts and shares take in part of that weight.", "The empty d shells of Ba and Sr are projected on for the shares, and not for the counts.", "The d shells of Ba and Sr are wide enough to take in part of the neighbours' states, so their weight at the Fermi level can be too high.", "These states are calculated without spin–orbit coupling, which would split Ba 5p."], "caution": "The crystal's structure or ground state is in some doubt; see the notes after the results.", "values": {"filled_shells": {"Ba 5p": {"electrons_per_atom": 6.0, "centre_eV": -14.23, "lower_mark_eV": -14.4, "upper_mark_eV": -14.1}, "As 4s": {"electrons_per_atom": 1.8, "centre_eV": -9.83, "lower_mark_eV": -10.3, "upper_mark_eV": -9.4}, "As 4p": {"electrons_per_atom": 5.0, "centre_eV": -1.86, "lower_mark_eV": -2.5, "upper_mark_eV": -1.3}}, "states_at_the_fermi_level_per_eV_per_atom": 0.32, "mean_states_per_eV_per_atom_in_ranges_from_the_fermi_level": {"−1.5 to 0 eV": 0.45, "−0.3 to 0 eV": 0.31, "0 to 0.3 eV": 0.4, "0 to 1.5 eV": 0.85}, "shares_at_the_fermi_level_percent": {"Ba 5d": 33, "Sr 4d": 23, "As 4p": 9, "As 4s": 1, "the rest": 34}, "states_at_the_fermi_level_per_eV_per_atom_of_its_element": {"Ba 5d": 0.32, "Sr 4d": 0.22, "As 4s": 0.007, "As 4p": 0.091}}, "structure": {"cell": {"a": 7.79, "b": 4.634, "c": 8.043, "beta": 92.78}, "sites": [["Ba", "2e", 0.2225, 0.25, 0.097], ["Sr", "2e", 0.7951, 0.25, 0.4107], ["As", "2e", 0.0056, 0.25, 0.7461]], "relaxed_in": "r²SCAN+rVV10", "starting_structure": "a calculated one from the Alexandria database"}, "ground_state": {"method": "r²SCAN+rVV10", "program": "our DFT code", "energy_above_hull_meV_per_atom": 92, "magnetic_order": "ferromagnetic", "kind_of_order_is_decided_in_this_method": false}, "notes_on_the_results": {"notes": ["Within 1.5 eV of the Fermi level the density of states, per eV and atom and averaged over about 0.1 eV, is highest (2.52) at the lower end of that range. Within 1.5 eV of the Fermi level it is lowest (0.037) at −1.20 eV.", "The remaining notes are on the crystal's structure and ground state.", "The magnetic order is undecided, since no order with opposed spins was tried. DFT often gives a metal weak moments that the real one lacks, so this one's may not be real."]}, "run_times": {"this_property": ["Our DFT code, r²SCAN+rVV10 single point with density of states, 2 runs (6 atoms, 200 k-points, 1,008-point k-mesh for the density of states, spin-polarised): 2.4 to 2.5 min each on 16 vCPUs (Intel Xeon).", "Of these, the runs added for the analysis of the shells (methods run: r²SCAN+rVV10) used 38 vCPU-minutes.", "Of these, the runs added for the analysis of the Fermi level (methods run: r²SCAN+rVV10) used 39 vCPU-minutes.", "A calculation may also rest on runs that weren't added for it."]}}